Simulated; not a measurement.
{"formula": "AgPt2O6", "space_group": "P-31m", "property": "magnetic moments under pressure", "method": {"name": "r²SCAN, from cells of slightly less and more volume with the shape and atoms relaxed, at 0 K", "program": "dft", "known_error": "In our tests of r²SCAN on three strongly magnetic metals, the net moment's fall with pressure was within 12% of the measured one in two of them, but three times too small in YFe₂, and in 29 crystals whose d ln m/d ln V was 1 or more, another meta-GGA found no magnetic order in half, and typically differed by a factor of two in the rest."}, "notes": ["The values leave out spin–orbit coupling.", "The remaining notes are on the crystal's structure and ground state.", "Without a U, r²SCAN can turn an insulating oxide or halide with moments into a metal.", "r²SCAN can give a metal moments that are too large, or that the real one lacks, and can choose the wrong order."], "caution": "Some of these results are doubtful; see the notes after them.", "structure": {"cell": {"a": 5.216, "c": 4.495}, "sites": [["Ag", "1a", 0, 0, 0], ["Pt", "2d", "1/3", "2/3", 0.5], ["O", "6k", 0.367, 0, 0.2613]], "relaxed_in": "r²SCAN", "starting_structure": "a calculated one from the Alexandria database"}, "values": {"log_moment_slope_with_log_volume": null, "hydrostatic_bulk_modulus_GPa": 109}, "ground_state": {"method": "r²SCAN", "program": "dft", "energy_above_hull_meV_per_atom": 107, "magnetic_order": "antiferromagnetic"}, "notes_on_the_results": {"notes": ["With 2% less and more volume (steps of 0.02 in ln V), and the shape and atoms relaxed, in the same magnetic order, the pressure changes by +2.33 and −2.02 GPa, which is a bulk modulus of 109 GPa. Each 1% of volume changes a by 0.12% and c by 0.76%.", "The integral of the spin density's size, which is 0.12 μB per atom, changes by −0.13% when squeezed and by −1.10% when stretched. Those make no single slope, as where the spin state changes. The squeezed side alone gives a d ln m/d ln V of 0.07 and the stretched side −0.55, and neither counts as a result."]}, "run_times": {"this_property": ["r²SCAN relaxation in a fixed cell, 5 runs (18 atoms, 600 k-points, spin-polarised): from 21 s (3 steps) to 59 s (1 step) on 16 vCPUs, summing to 3.5 min."]}}